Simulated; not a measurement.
{"formula": "La2N", "space_group": "P-3m1", "property": "electric field gradients and quadrupole couplings", "method": {"name": "r²SCAN+rVV10", "program": "dft", "known_error": "These runs use the DFT code's usual PAW data, as the ground state did."}, "notes": ["The gradients are for atoms at rest. Vzz is the tensor's principal value of largest size. A coupling is the size of eQVzz/h, for the isotope's tabulated quadrupole moment Q (Stone, IAEA, INDC(NDS)-0833, 2021).", "The gradients are those of the magnetic state, whose order, uneven filling of the orbitals or slight distortion can give a site a gradient or an asymmetry that the structure's symmetry forbids. Where it makes a site's atoms differ, the largest is given. An NQR line leaves out the hyperfine field of that order, which would split it."], "caution": "Some of these results are doubtful; see the notes after them.", "structure": {"cell": {"a": 3.698, "c": 6.573}, "sites": [["La", "2d", "1/3", "2/3", 0.2146], ["N", "1a", 0, 0, 0]], "relaxed_in": "r²SCAN+rVV10", "starting_structure": "a calculated one from the Alexandria database"}, "values": {"sites": {"La": {"Vzz_1e21_V_per_m2": -7.16, "asymmetry": 0.02, "isotope": "139La", "quadrupole_coupling_size_MHz": 35.7, "highest_NQR_line_MHz": 7.64}, "N": {"Vzz_1e21_V_per_m2": 0.25, "asymmetry": 0.94, "Vzz_axis": "at 78° to its shortest bond (to La)", "isotope": "14N", "quadrupole_coupling_size_MHz": 0.125, "highest_NQR_line_MHz": 0.123}}}, "ground_state": {"method": "r²SCAN+rVV10", "program": "dft", "energy_above_hull_meV_per_atom": null, "magnetic_order": "antiferromagnetic"}, "notes_on_the_results": {"notes": ["At La, a coarser mesh of k-points may change the gradient by up to a quarter, or by 0.04 × 10²¹ V/m² where it is small.", "Where the asymmetry is near 1, Vzz's sign and axis say little.", "The remaining notes are on the crystal's structure and ground state.", "Only some starts reach its moments, and DFT often gives such a metal moments that the real one lacks, so this one's may not be real.", "In its magnetic order, a distortion strains the crystal by up to 0.9% and shifts atoms by up to 0.03 Å, which is averaged out in the structure that is given.", "We don't give the energy above the hull, which is in doubt."]}, "run_times": {"this_property": ["r²SCAN+rVV10 single point with electric field gradients (6 atoms, 2,430 k-points, spin-polarised): 1.7 min on 16 vCPUs (Intel Xeon).", "r²SCAN+rVV10 single point with electric field gradients on a coarser k-mesh as a check (6 atoms, 1,176 k-points, spin-polarised): 4.4 min on 4 vCPUs (Intel Xeon).", "Together these used 45 vCPU-minutes."]}}